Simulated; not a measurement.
{"title": "Selective deposition: the packing of a layer of EtOH [ethanol] on bare C54-TiSi₂(001)", "series": [{"series": "Selective deposition: a layer of EtOH [ethanol] on each surface", "what_changes": "the surface"}, {"series": "Selective deposition: a layer of each inhibitor on bare C54-TiSi₂(001)", "what_changes": "the inhibitor"}], "layer": "a layer of C₂H₅O and H from EtOH, held by O–Ti bonds", "equation": "EtOH → C₂H₅O* + H*", "notation": "A star marks what is bound to the surface. The bonds to the face that are named or listed are only those of each molecule's largest fragment.", "method": {"slab": "The slab was cut from the bulk crystal, with 4 atomic layers. The lowest 2 are held at the bulk's places. For this record DFT relaxed all but the 48 held atoms of the slab's 96 (Ti₃₂Si₆₄), in a periodic cell of 12.55 by 12.62 Å at 98° (1.57 nm²) that is 25 Å high.", "dft": "Plane-wave PAW DFT, with a cutoff of 540 eV (around which the plane waves fade out), a 2×2 mesh of k-points shifted from Γ by 0.5 and 0.5 of a step, Gaussian smearing of 0.2 eV and a dipole correction. Each gas is one molecule in a box, at the same cutoff. Structures were converged on r²SCAN+rVV10's own forces, nearly always to 0.04 eV/Å, and to 0.1 unless a doubt says otherwise, by our optimiser, in which a learned potential only chooses the next point. Each energy is then a single point with a search for lower electronic states, magnetic ones included. The values in optB88-vdW, rev-vdW-DF2 and RPBE are such single points on r²SCAN+rVV10's structures, and not those methods' own minima or saddles. RPBE has no dispersion term, so can put a state that dispersion binds, as it does a large adsorbed molecule, far too high.", "form": "Its form is the product of a first reaction on the clean face: scission of its O–H bond. Our rule on r²SCAN+rVV10's rates picked it as the likeliest to last, of the forms that were calculated.", "search": "Molecules were added one at a time, from 885 starts in all, which the potential PET-MAD (PET-MAD-S 1.6, learned from r²SCAN without spin), with D3(BJ) added, relaxed and ranked. The molecules could change their sites, and evenly spaced starts were tried too. The best were also annealed from 450 K with a second learned potential. At each listed coverage DFT took a few steps from the best few of each search, and relaxed the lowest. A lower packing may exist."}, "known_errors": ["This method's transition states missed our check against measurements: r²SCAN+rVV10 put 18 of 19, mostly of small molecules on silicon and metals, lower against the gas than experiments do, and was off by 0.38 eV on average (76% of their mean size, or 3.7 decades in a rate at 250 °C), and rev-vdW-DF2 by 0.30 eV (59%). A second check judged r²SCAN+rVV10's mean errors by pass marks that we fixed beforehand. Its measurements are mostly of small molecules, and its desorptions mostly of weakly bound ones, near 200 K. The 55 free-energy barriers to desorption from metals were 22% off, mostly too high, which passes, but is no better than guessing one value for all (rev-vdW-DF2 was 30% off, mostly too low, and misses). Without Au and Ag r²SCAN+rVV10's error is 32%, which would miss. The 31 on bare oxides and graphite were 18% off, which passes (rev-vdW-DF2 was 29% off, and misses). The 20 prefactors of desorption were 1.5 decades off, mostly too high, which only just passes, but is no better than guessing one value for all. The 16 free-energy barriers to a first reaction on metals were 26% off, mostly too low, which misses (rev-vdW-DF2 was 26% off, mostly too low, and misses). The 14 free-energy barriers to a layer's decomposition on metals were 51% off, mostly too high, which misses, and is no better than guessing one value for all (rev-vdW-DF2 was 50% off, and misses). The worst was four times too high, in a perfect layer that left its fragments no free site, and 3 more layers gave no value. The 10 chances that a precursor reacts at a collision were 4.2 decades off, too high in 8, which misses, and is no better than guessing one value for all (rev-vdW-DF2 was 4.0 decades off, too high in 8, and misses). About half of those references are our estimates from the dose that saturates a face, whereas the calculation is for its best site. The 12 chances that H₂ or CH₄ reacts at a collision with a metal were 1.6 decades off, too high in 12, which passes (rev-vdW-DF2 was 1.0 decades off, too high in 10, and passes). The 43 full layers' densities were 27% off, which misses. On metals the outcome was right for 42 of 43 molecules that react on heating, and 18 of 27 that leave whole, which misses. Another 5 of its slowest cases hadn't ended. No rate was checked for a precursor of Mo, Ru or Hf, on a native oxide, or for any precursor on a layer.", "Of 30 random early layers that were searched again, twice as hard and from another seed, 28 (nine on conductors) were compared in r²SCAN+rVV10, as the other two had since been given another form. The full layer's count changed in 10 (36%), by one molecule in seven and by two in three, so its density is rough. At the same coverage the mean energy of adding moved by 0.05 eV on average (4% of its mean size), either way. The first molecule's moved by over 0.1 eV in five, and by 0.69 eV (32%) at most.", "This four-layer slab takes a slight (2×1) distortion, which is calculated and not a measured one.", "Every molecule takes one form, that of the first on the clean face, and counts only if it lies about as close to the face as that. Later reactions, such as further bonds to the face or cross-links, are left out, as are the barriers to adding each molecule. The cell holds a whole number of molecules, so the density comes in steps of 0.64 per nm². A real layer has disorder and gaps that so small a cell can't show.", "Energies are electronic ones, extrapolated to no smearing, with no zero-point, thermal or entropy terms and no spin–orbit coupling. They hold for this slab and coverage, and the slab's size wasn't varied for this case.", "These are calculated steps on ideal slabs, and no forecast of whether or where a film grows, even where the methods agree. A rule that we built on such steps called 22 of 50 published cases of selective deposition rightly (44%), where always saying “no selectivity” gets 25.", "The TiSi₂(001) slab isn't in its lowest form. The values here count from the slab as it was prepared, unless they say otherwise. We didn't test whether a state has taken a lower form."], "coverages": {"about": "An energy of adding is the equation's, for each molecule that was added since the row before, and is negative where that is favourable. Heights are those of each molecule's top atom above the clean face's four highest heavy atoms. The hidden share and the widest opening (a circle's diameter) are of the molecules' van der Waals spheres, seen from straight above. The spacing is the mean distance to the nearest molecule's foot. Charges are Bader's, for each molecule's largest fragment. All but the energies are r²SCAN+rVV10's.", "in_order": [{"molecules": 0, "per_nm2": 0.0, "dipole_e_Å": 0.05, "work_function_eV": 3.83}, {"molecules": 1, "per_nm2": 0.6, "energy_of_adding_eV": {"r²SCAN+rVV10": -2.1, "rev-vdW-DF2": -2.06, "optB88-vdW": -2.13, "RPBE": -1.34}, "bonds_to_the_face": {"O–Ti": {"for_each_molecule": 1.0, "mean_Å": 1.79}}, "heights_Å": [4.8], "spacing_Å": 12.5, "hidden_share": 0.14, "widest_opening_Å": 10.9, "charge_e": -0.55, "dipole_e_Å": 0.17, "work_function_eV": 3.68}, {"molecules": 2, "per_nm2": 1.3, "bonds_to_the_face": {"O–Ti": {"for_each_molecule": 1.0, "mean_Å": 1.79}}, "heights_Å": [4.6, 4.7], "spacing_Å": 4.8, "hidden_share": 0.29, "widest_opening_Å": 7.8, "charge_e": -0.55, "dipole_e_Å": 0.27, "work_function_eV": 3.58}, {"molecules": 3, "per_nm2": 1.9, "bonds_to_the_face": {"O–Ti": {"for_each_molecule": 1.0, "mean_Å": 1.79}}, "heights_Å": [4.6, 4.7, 4.8], "spacing_Å": 4.6, "hidden_share": 0.43, "widest_opening_Å": 6.7, "charge_e": -0.55, "dipole_e_Å": 0.22, "work_function_eV": 3.63}, {"molecules": 4, "per_nm2": 2.6, "bonds_to_the_face": {"O–Ti": {"for_each_molecule": 1.0, "mean_Å": 1.79}}, "heights_Å": [4.6, 4.6, 4.6, 4.7], "spacing_Å": 4.5, "hidden_share": 0.57, "widest_opening_Å": 4.3, "charge_e": -0.55, "dipole_e_Å": 0.27, "work_function_eV": 3.58}, {"molecules": 5, "per_nm2": 3.2, "bonds_to_the_face": {"O–Ti": {"for_each_molecule": 1.0, "mean_Å": 1.79}}, "heights_Å": [4.6, 4.6, 4.6, 4.7, 4.7], "spacing_Å": 4.5, "hidden_share": 0.7, "widest_opening_Å": 3.9, "charge_e": -0.55, "dipole_e_Å": 0.33, "work_function_eV": 3.49}, {"molecules": 6, "per_nm2": 3.8, "bonds_to_the_face": {"O–Ti": {"for_each_molecule": 1.0, "mean_Å": 1.8}}, "heights_Å": [4.5, 4.5, 4.6, 4.6, 4.7, 4.7], "spacing_Å": 4.6, "hidden_share": 0.81, "widest_opening_Å": 2.4, "charge_e": -0.55, "dipole_e_Å": 0.44, "work_function_eV": 3.37}, {"molecules": 7, "per_nm2": 4.5, "bonds_to_the_face": {"O–Ti": {"for_each_molecule": 1.0, "mean_Å": 1.8}}, "heights_Å": [4.7, 4.7, 4.7, 4.7, 4.7, 4.9, 5.0], "spacing_Å": 4.5, "hidden_share": 0.87, "widest_opening_Å": 1.5, "charge_e": -0.55, "dipole_e_Å": 0.41, "work_function_eV": 3.41}, {"molecules": 8, "per_nm2": 5.1, "is": "the full layer", "bonds_to_the_face": {"O–Ti": {"for_each_molecule": 1.0, "mean_Å": 1.8}}, "heights_Å": [4.6, 4.6, 4.7, 4.7, 4.8, 4.9, 5.0, 5.1], "spacing_Å": 4.5, "hidden_share": 0.94, "widest_opening_Å": 0.9, "charge_e": -0.55, "dipole_e_Å": 0.44, "work_function_eV": 3.39}, {"molecules": 9, "per_nm2": 5.7, "is": "one more than the full layer", "bonds_to_the_face": {"O–Ti": {"for_each_molecule": 1.0, "mean_Å": 1.87}, "O–Si": {"for_each_molecule": 0.1, "mean_Å": 1.7}}, "heights_Å": [4.5, 4.6, 5.0, 5.1, 5.1, 5.2, 5.2, 5.2, 5.3], "spacing_Å": 3.8, "hidden_share": 0.97, "widest_opening_Å": 0.8, "charge_e": -0.59, "dipole_e_Å": 0.46, "work_function_eV": 3.36}]}, "full_layer": {"criterion": "By our own criterion the layer is full once further molecules would each gain over 1.2 eV less than the first, on average. That is, roughly and within bounds of our own, how much more weakly a molecule could bind and still be taken up and stay at 200 °C.", "molecules": 8, "per_nm2": 5.1, "count_by_each_method_among_the_listed_coverages": {"r²SCAN+rVV10": 8, "rev-vdW-DF2": 8, "optB88-vdW": 8, "RPBE": 7}}, "values": [{"quantity": "the energy of adding the first molecule", "eV": {"r²SCAN+rVV10": -2.1, "rev-vdW-DF2": -2.06, "optB88-vdW": -2.13, "RPBE": -1.34}, "agreement": "The slab's 3 methods with dispersion agree on the sign, and span 0.07 eV, or 3% of r²SCAN+rVV10's value. RPBE, without dispersion, has the same sign as r²SCAN+rVV10."}, {"quantity": "the mean energy of adding a molecule, up to the full layer", "eV": {"r²SCAN+rVV10": -1.83, "rev-vdW-DF2": -1.74, "optB88-vdW": -1.89, "RPBE": -0.81}, "agreement": "The slab's 3 methods with dispersion agree on the sign, and span 0.15 eV, or 8% of r²SCAN+rVV10's value. RPBE, without dispersion, has the same sign as r²SCAN+rVV10."}], "notes": ["On a 3×3 mesh of k-points, r²SCAN+rVV10 moves the first molecule's energy by +0.00 eV (0%).", "On a 3×3 mesh of k-points, r²SCAN+rVV10 moves the full layer's mean energy by +0.01 eV (1%)."], "structure": {"about": "The full layer as r²SCAN+rVV10 relaxed it, in Å, without the hydrogens on carbon. The vacuum lies along +z.", "cell_in_the_plane": [[12.55, 0.0], [-1.76, 12.49]], "molecules": ["C 8.59 6.88 16.11; C 8.95 5.46 15.69; O 9.33 5.44 14.36; H 5.25 0.67 13.48", "C 4.96 8.60 16.65; C 5.18 9.53 15.47; O 5.76 8.84 14.39; H 1.80 3.64 13.61", "C 8.69 10.67 16.10; C 10.15 10.49 15.72; O 10.26 10.13 14.38; H 3.80 2.38 13.45", "C 6.83 1.36 16.04; C 8.30 1.29 15.68; O 8.49 0.78 14.39; H 10.24 2.63 13.93", "C 0.18 6.69 16.48; C 0.89 7.70 15.60; O 1.29 7.12 14.39; H 11.24 7.25 13.98", "C 1.44 13.22 16.05; C 1.71 11.76 15.74; O 2.09 11.57 14.41; H 7.57 3.59 13.97", "C -0.54 1.90 16.68; C -0.13 2.92 15.63; O 0.15 2.28 14.42; H 3.94 6.82 14.00", "C 3.71 4.85 16.27; C 5.08 4.77 15.64; O 5.02 4.11 14.41; H -0.41 11.96 14.04"], "atoms_of_the_face_that_they_are_bonded_to": "Ti 0.47 2.40 12.64; Ti 2.39 11.70 12.64; Ti 9.39 5.49 12.57; Ti 5.89 8.66 12.59; Ti 4.90 3.89 12.62; Ti 8.56 0.72 12.60; Ti 1.35 7.02 12.59; Ti 10.26 10.12 12.59; Si 2.98 1.73 12.33; Si 7.66 3.30 12.49; Si 4.09 6.43 12.56; Si 10.25 2.95 12.46; Si -0.47 12.31 12.59; Si 2.27 4.49 12.39; Si 6.00 1.36 12.32; Si 11.17 7.60 12.52"}, "run_times": ["search for a layer's packing with the learned potential PET-MAD and D3(BJ), 11 runs (105 to 195 atoms): 511 to 826 s each on 32 vCPUs (AMD EPYC, Intel Xeon).", "r²SCAN+rVV10 relaxation, with the learned potential PET-MAD choosing the steps, 3 runs (96 to 159 atoms): 133 to 241 s each on 16 vCPUs (AMD EPYC, Intel Xeon).", "r²SCAN+rVV10 single point, with a search for lower electronic states, 16 runs (96 to 186 atoms): 493 to 2,591 s each on 16 vCPUs (AMD EPYC, Intel Xeon).", "anneals by molecular dynamics, and relaxations with a learned potential, and not DFT, 10 runs (105 to 186 atoms): 113 to 181 s each on one shared H100.", "r²SCAN+rVV10 start of a relaxation, with the learned potential PET-MAD choosing the steps, 50 runs (105 to 186 atoms): 102 to 1,355 s each on 16 vCPUs (AMD EPYC, Intel Xeon).", "r²SCAN+rVV10 relaxation of a molecule in the DFT code, with the learned potential PET-MAD choosing the steps (9 atoms): 31 s on 8 vCPUs (AMD EPYC).", "r²SCAN+rVV10 single point of a molecule in the DFT code, with a search for lower electronic states (9 atoms): 17 s on 8 vCPUs (AMD EPYC).", "search for a layer's weakest molecule with the learned potential PET-MAD and D3(BJ) (168 atoms): 122 s on 16 vCPUs (AMD EPYC).", "rev-vdW-DF2 single point, with a search for lower electronic states, 10 runs (96 to 177 atoms): 243 to 1,197 s each on 16 vCPUs (AMD EPYC, Intel Xeon).", "optB88-vdW single point, with a search for lower electronic states, 10 runs (96 to 177 atoms): 241 to 1,089 s each on 16 vCPUs (AMD EPYC, Intel Xeon).", "RPBE single point, with a search for lower electronic states, 10 runs (96 to 177 atoms): 211 to 476 s each on 16 vCPUs (AMD EPYC, Intel Xeon).", "rev-vdW-DF2 single point of a molecule in the DFT code, with a search for lower electronic states (9 atoms): 14 s on 8 vCPUs (AMD EPYC).", "optB88-vdW single point of a molecule in the DFT code, with a search for lower electronic states (9 atoms): 14 s on 8 vCPUs (AMD EPYC).", "RPBE single point of a molecule in the DFT code, with a search for lower electronic states (9 atoms): 15 s on 8 vCPUs (AMD EPYC)."]}